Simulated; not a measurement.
{"formula": "Sc3AsSe", "space_group": "P2_1/m", "property": "relaxed structure and formation energy", "method": {"name": "r²SCAN", "program": "dft", "known_error": "On compounds other than oxides and halides in our tests, it missed measured formation enthalpies by 0.06 eV per atom and volumes by 1.6% on average. Its competing phases and elements may have used one too. Put on one zero, their energies agreed within 0.13 meV per atom in nine of ten, but about one magnetic run in fifty ended in another state."}, "notes": ["A learned potential took the relaxation's first steps, and DFT finished it. No distortion of lower symmetry was looked for, except any that an order of spins or orbitals brings, so the crystal may be unstable against one.", "The hull is built from a list of measured and predicted phases of these elements, in the same method. Most of those were relaxed by a learned potential and then loosely by DFT, which in a few left the potential's cell as it was.", "In our tests the cohesive energies of 22 transition metals missed by 0.4 eV per atom on average, and a compound carries its elements' errors in proportion.", "The states at the Fermi level are averaged over about 0.1 eV.", "A label such as Sc1 counts that element's sites, in the structure's order.", "The formation energy is relative to hcp Sc (ferromagnetic in r²SCAN, unlike the real metal; the moments lower it by about 40 meV per atom), black As (not its usual form) and trigonal Se.", "Our list of phases has no other structure of this formula, so none was compared."], "structure": {"cell": {"a": 7.586, "b": 3.742, "c": 7.706, "beta": 94.8}, "sites": [["Sc", "2e", 0.1116, 0.25, 0.3718], ["Sc", "2e", 0.6189, 0.25, 0.3433], ["Sc", "2e", 0.8419, 0.25, 0.9901], ["As", "2e", 0.1364, 0.25, 0.7423], ["Se", "2e", 0.6393, 0.25, 0.6895]], "relaxed_in": "r²SCAN", "before_relaxation": {"source": "a calculated one from the Alexandria database", "space_group": "P2_1/m", "cell": {"a": 7.584, "b": 3.755, "c": 7.721, "beta": 94.38}, "sites": [["Sc", "2e", 0.1133, 0.25, 0.3731], ["Sc", "2e", 0.6189, 0.25, 0.3428], ["Sc", "2e", 0.8406, 0.25, 0.9895], ["As", "2e", 0.1335, 0.25, 0.744], ["Se", "2e", 0.6382, 0.25, 0.6899]]}}, "values": {"formation_energy_eV_per_atom": -1.338, "energy_above_hull_meV_per_atom": 76, "cohesive_energy_eV_per_atom": 4.83, "band_gap_eV": 0.0, "states_at_fermi_level_per_eV_per_atom": 0.52, "unenhanced_sommerfeld_coefficient_mJ_per_K2_per_mol_of_atoms": 1.23, "density_g_per_cm3": 4.4, "volume_Å3_per_atom": 21.79, "magnetic_order": "none", "dimensions_of_bonding": 3, "is_polar": false, "nearest_neighbours_Å": {"Sc–Se": 2.66, "Sc–As": 2.74}, "neighbours": {"Sc1": "2 Se at 2.73 Å, 3 As (2 at 2.74 and 1 at 2.85 Å) and 7 Sc at 3.29 to 3.44 Å", "Sc2": "3 Se (1 at 2.66 and 2 at 2.71 Å), 2 As at 2.75 Å and 8 Sc at 3.32 to 3.74 Å", "Sc3": "1 Se at 2.67 Å, 3 As (2 at 2.78 and 1 at 3.06 Å) and 6 Sc at 3.04 to 3.44 Å", "As": "8 Sc at 2.74 to 3.06 Å", "Se": "6 Sc at 2.66 to 2.73 Å"}, "lowest_mixture_of_other_formulas": [{"formula": "Sc2AsSe", "space_group": "P6_3/mmc", "share_of_atoms": 0.8, "formation_energy_eV_per_atom": -1.767, "structure_is_from": "Alexandria"}, {"formula": "Sc", "share_of_atoms": 0.2}], "energy_above_that_mixture_meV_per_atom": 76}, "notes_on_the_results": {"notes": ["No lower state came from starting with parallel or opposed spins."]}, "run_times": {"relaxation_and_ground_state": ["The learned potential PET-MAD, first guess at the structure, which DFT may not use (10 atoms): 9 s on 4 vCPUs (Intel Xeon).", "r²SCAN single point, 13 runs (10 atoms): from 11 s (150 k-points, light settings) to 2.2 min (150 k-points, spin-polarised, light settings) on 4 vCPUs, summing to 8.4 min.", "r²SCAN relaxation (10 atoms, 180 k-points, 5 steps): 23 s on 4 vCPUs (AMD EPYC 9R45).", "r²SCAN single point with band energies (10 atoms, 210 k-points, bands at 311 k-points): 3 s on one H100 GPU.", "Together these used 36 vCPU-minutes and 3 s of an H100."]}}